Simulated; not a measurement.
{"formula": "SrAg2BS4", "space_group": "I-42m", "property": "relaxed structure and formation energy", "method": {"name": "r²SCAN", "program": "dft", "known_error": "On compounds other than oxides and halides in our tests, it missed measured formation enthalpies by 0.06 eV per atom and volumes by 1.6% on average. Its competing phases and elements may have used one too. Put on one zero, their energies agreed within 0.13 meV per atom in nine of ten, but about one magnetic run in fifty ended in another state."}, "notes": ["A learned potential took the relaxation's first steps, and DFT finished it. No distortion of lower symmetry was looked for, except any that an order of spins or orbitals brings, so the crystal may be unstable against one.", "The hull is built from a list of measured and predicted phases of these elements, in the same method. Most of those were relaxed by a learned potential and then loosely by DFT, which in a few left the potential's cell as it was.", "In our tests the cohesive energies of 22 transition metals missed by 0.4 eV per atom on average, and a compound carries its elements' errors in proportion.", "The states at the Fermi level are averaged over about 0.1 eV.", "Our list of phases has no other structure of this formula, so none was compared."], "values": {"formation_energy_eV_per_atom": -0.843, "energy_above_hull_meV_per_atom": 3, "cohesive_energy_eV_per_atom": 4.04, "band_gap_eV": 0.0, "states_at_fermi_level_per_eV_per_atom": 0.38, "unenhanced_sommerfeld_coefficient_mJ_per_K2_per_mol_of_atoms": 0.9, "density_g_per_cm3": 4.7, "volume_Å3_per_atom": 19.52, "magnetic_order": "none", "dimensions_of_bonding": 3, "is_polar": false, "nearest_neighbours_Å": {"B–S": 1.93, "Ag–S": 2.53, "Sr–S": 3.08}, "neighbours": {"Ag": "4 S at 2.53 Å [AgS₄, with angles of 96 and 144°]", "Sr": "8 S (4 at 3.08 and 4 at 3.17 Å) [SrS₈ triangular dodecahedron]", "B": "4 S at 1.93 Å", "S": "1 B at 1.93 Å, 2 Ag at 2.53 Å and 2 Sr at 3.08 and 3.17 Å"}, "shortest_distances_of_other_pairs_Å": {"Ag–Ag": 3.67, "Ag–Sr": 3.74}, "lowest_mixture_of_other_formulas": [{"formula": "Sr3B2S6", "space_group": "C2/c", "share_of_atoms": 0.458, "formation_energy_eV_per_atom": -1.614, "structure_is_from": "the Materials Project"}, {"formula": "Ag9BS6", "space_group": "P1", "share_of_atoms": 0.381, "formation_energy_eV_per_atom": -0.19, "structure_is_by_analogy": true}, {"formula": "AgS2", "space_group": "Pa-3", "share_of_atoms": 0.107, "formation_energy_eV_per_atom": -0.08, "structure_is_by_analogy": true}, {"formula": "BS2", "space_group": "P2_1/c", "share_of_atoms": 0.054, "formation_energy_eV_per_atom": -0.458}], "energy_above_that_mixture_meV_per_atom": 3}, "structure": {"cell": {"a": 6.524, "c": 7.339}, "sites": [["Ag", "4d", 0, 0.5, 0.25], ["Sr", "2a", 0, 0, 0], ["B", "2b", 0, 0, 0.5], ["S", "8i", 0.1756, 0.1756, 0.3569]], "relaxed_in": "r²SCAN", "before_relaxation": {"source": "a calculated one from the Alexandria database", "space_group": "I-42m", "cell": {"a": 6.55, "c": 7.43}, "sites": [["Ag", "4d", 0, 0.5, 0.25], ["Sr", "2a", 0, 0, 0], ["B", "2b", 0, 0, 0.5], ["S", "8i", 0.1746, 0.1746, 0.358]]}}, "notes_on_the_results": {"notes": ["Through its 4 S, Ag shares edges with 4 Sr, and corners with 4 Ag (Ag–S–Ag 131°) and 4 B. Through its 8 S, Sr shares edges with 8 Ag and 2 B, and corners with 8 Sr and 4 B. Through its 4 S, B shares edges with 2 Sr, and corners with 8 Ag and 4 Sr.", "The formation energy is relative to fcc Ag, fcc Sr (ferromagnetic in r²SCAN, unlike the real metal; the moments lower that metal by about 8 meV per Sr atom), α-rhombohedral B and orthorhombic S₈.", "No lower state came from starting with parallel or opposed spins."]}, "run_times": {"relaxation_and_ground_state": ["The learned potential PET-MAD, first guess at the structure, which DFT may not use (8 atoms): 15 s on 4 vCPUs (Intel Xeon).", "r²SCAN single point, 10 runs: from 9 s (8 atoms, 192 k-points, light settings) to 24 s (16 atoms, 96 k-points, spin-polarised, light settings) on 4 vCPUs (AMD EPYC), summing to 2.5 min.", "r²SCAN single point, 2 runs (16 atoms, spin-polarised, light settings): 12 s (96 k-points) and 13 s (108 k-points) on 16 vCPUs.", "r²SCAN relaxation (8 atoms, 256 k-points, 5 steps): 18 s on 4 vCPUs (AMD EPYC).", "r²SCAN single point with band energies (8 atoms, 7×7×7 k-mesh, bands at 145 k-points): 30 s on 4 vCPUs (AMD EPYC).", "Together these used 21 vCPU-minutes."]}}